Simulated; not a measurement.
{"formula": "CoNiP", "space_group": "Pnma", "property": "orbital make-up of the electronic states", "method": {"name": "r²SCAN, with Löwdin's projections of the states", "program": "our DFT code", "known_error": "In our tests on 61 crystals, our DFT code and VASP agreed within 0.05 eV on a centre and 1 point on a share nine times in ten, but another choice of orbitals often changes a share by 10 to 60% of itself, and typically moves a centre by 0.1 eV, or by 0.3 for an early metal's d and 0.7 for a metal's p."}, "notes": ["Our DFT code projects the states on free atoms' orbitals, made orthogonal by Löwdin's method, and our own script averages over energy, so counts and shares are approximate.", "A shell's centre is the mean energy of the middle 80% of its filled states, over all its element's atoms, and its marks are the means around their 10% and 90% points. Its count includes its share of the bonds, so a formally empty shell has one too.", "Energies are from the Fermi level, and states are counted down to −12 eV, or −17 for P 3p. A shell may have gaps between its marks, so its centre is a mean and needn't be a level. Weight in a distant band can pull a mark far out, and the centre too.", "Densities of states are of both spins, and are converged to about 5%, except beside narrow peaks and in dips. Those at the Fermi level are averaged over about 0.1 eV, so beside a steep edge they take in its tail.", "The rest of the states lies in shells that aren't named, such as most elements' outer s, or in no orbital, as between the atoms. Most metals' empty p shells aren't projected on, so their neighbours' counts and shares take in part of that weight.", "The remaining notes are on the crystal's structure and ground state.", "r²SCAN puts the magnetic metals Cr, Fe and Co too low in energy beside many of their compounds, so one that has been made can seem unstable, most of all where that element is among its competing phases."], "values": {"filled_shells": {"Co 3d": {"electrons_per_atom": 8.0, "centre_eV": -1.84, "lower_mark_eV": -4.5, "upper_mark_eV": -0.6}, "Ni 3d": {"electrons_per_atom": 8.8, "centre_eV": -2.98, "lower_mark_eV": -5.4, "upper_mark_eV": -1.2}, "P 3p": {"electrons_per_atom": 3.8, "centre_eV": -6.05, "lower_mark_eV": -8.1, "upper_mark_eV": -3.0}}, "states_at_the_fermi_level_per_eV_per_atom": 0.31, "mean_states_per_eV_per_atom_in_ranges_from_the_fermi_level": {"−1.5 to 0 eV": 1.14, "−0.3 to 0 eV": 0.4, "0 to 0.3 eV": 0.22, "0 to 1.5 eV": 0.49}, "shares_at_the_fermi_level_percent": {"Co 3d": 58, "Ni 3d": 18, "P 3p": 15, "the rest": 8}, "states_at_the_fermi_level_per_eV_per_atom_of_its_element": {"Co 3d": 0.54, "Ni 3d": 0.17, "P 3p": 0.14}}, "structure": {"cell": {"a": 5.632, "b": 3.394, "c": 6.626}, "sites": [["Co", "4c", 0.0292, 0.25, 0.1582], ["Ni", "4c", 0.1356, 0.25, 0.5671], ["P", "4c", 0.2435, 0.25, 0.876]], "relaxed_in": "r²SCAN", "starting_structure": "a calculated one from the Alexandria database"}, "ground_state": {"method": "r²SCAN", "program": "our DFT code", "energy_above_hull_meV_per_atom": 70, "magnetic_order": "none"}, "notes_on_the_results": {"notes": ["Within 1.5 eV of the Fermi level the density of states, per eV and atom and averaged over about 0.1 eV, is highest (1.99) at −0.70 eV. It stays above half of that from −1.13 to −0.53 eV. Within 1.5 eV of the Fermi level it is lowest (0.21) at +0.20 eV.", "The remaining notes are on the crystal's structure and ground state.", "The crystal lies 70 meV per atom above another structure of this formula, one built by analogy with a form of FeCoP, in space group Pnma too but with its atoms arranged differently."]}, "run_times": {"this_property": ["Our DFT code, r²SCAN single point with density of states (12 atoms, 462 k-points, 2,280-point k-mesh for the density of states): 72 s on 16 vCPUs (Intel Xeon)."]}}